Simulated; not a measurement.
{"formula": "CuCoTe4", "space_group": "C2/m", "property": "orbital make-up of the electronic states", "method": {"name": "r²SCAN, with Löwdin's projections of the states", "program": "our DFT code", "known_error": "In our tests on 61 crystals, our DFT code and VASP agreed within 0.05 eV on a centre and 1 point on a share nine times in ten, but another choice of orbitals often changes a share by 10 to 60% of itself, and typically moves a centre by 0.1 eV, or by 0.3 for an early metal's d and 0.7 for a metal's p."}, "notes": ["Our DFT code projects the states on free atoms' orbitals, made orthogonal by Löwdin's method, and our own script averages over energy, so counts and shares are approximate.", "A shell's centre is the mean energy of the middle 80% of its filled states, over all its element's atoms, and its marks are the means around their 10% and 90% points. Its count includes its share of the bonds, so a formally empty shell has one too.", "Energies are from the Fermi level, and states are counted down to −12 eV, or −17 for Te 5s and Te 5p. A shell may have gaps between its marks, so its centre is a mean and needn't be a level. Weight in a distant band can pull a mark far out, and the centre too.", "Densities of states are of both spins, and are converged to about 5%, except beside narrow peaks and in dips. Those at the Fermi level are averaged over about 0.1 eV, so beside a steep edge they take in its tail.", "The rest of the states lies in shells that aren't named, such as most elements' outer s, or in no orbital, as between the atoms. Most metals' empty p shells aren't projected on, so their neighbours' counts and shares take in part of that weight.", "These states are calculated without spin–orbit coupling, which would split Te 5p."], "values": {"filled_shells": {"Cu 3d": {"electrons_per_atom": 9.7, "centre_eV": -3.27, "lower_mark_eV": -4.3, "upper_mark_eV": -2.3}, "Co 3d": {"electrons_per_atom": 8.0, "centre_eV": -1.77, "lower_mark_eV": -3.5, "upper_mark_eV": -0.9}, "Te 5s": {"electrons_per_atom": 1.9, "centre_eV": -11.65, "lower_mark_eV": -13.2, "upper_mark_eV": -7.3}, "Te 5p": {"electrons_per_atom": 4.2, "centre_eV": -3.44, "lower_mark_eV": -6.1, "upper_mark_eV": -0.9}}, "states_at_the_fermi_level_per_eV_per_atom": 0.38, "mean_states_per_eV_per_atom_in_ranges_from_the_fermi_level": {"−1.5 to 0 eV": 0.83, "−0.3 to 0 eV": 0.37, "0 to 0.3 eV": 0.43, "0 to 1.5 eV": 0.53}, "shares_at_the_fermi_level_percent": {"Te 5p": 66, "Co 3d": 20, "Cu 3d": 5, "Te 5s": 3, "the rest": 5}, "states_at_the_fermi_level_per_eV_per_atom_of_its_element": {"Cu 3d": 0.12, "Co 3d": 0.46, "Te 5s": 0.019, "Te 5p": 0.38}}, "structure": {"cell": {"a": 12.485, "b": 3.881, "c": 6.945, "beta": 122.49}, "sites": [["Cu", "2a", 0, 0, 0], ["Co", "2d", 0, 0.5, 0.5], ["Te", "4i", 0.1142, 0, 0.4357], ["Te", "4i", 0.3615, 0, 0.0692]], "relaxed_in": "r²SCAN", "starting_structure": "a calculated one from the Alexandria database"}, "ground_state": {"method": "r²SCAN", "program": "our DFT code", "energy_above_hull_meV_per_atom": 41, "magnetic_order": "none"}, "notes_on_the_results": {"notes": ["Within 1.5 eV of the Fermi level the density of states, per eV and atom and averaged over about 0.1 eV, is highest (1.39) at −1.05 eV. Within 1.5 eV of the Fermi level it is lowest (0.37) at −0.10 eV."]}, "run_times": {"this_property": ["Our DFT code, r²SCAN single point with density of states (6 atoms, 11×11×11 k-mesh, 19×19×19 k-mesh for the density of states): 1.9 min on 16 vCPUs (Intel Xeon)."]}}